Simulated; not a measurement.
{"material": "TiSi₂ on InAs(001)", "family": "semiconductors under one contact", "design": {"semiconductor": "InAs", "face": "(001)", "contact": "TiSi2"}, "name": "TiSi₂ on InAs(001)", "semiconductor": "InAs", "semiconductor_face": "(001)", "contact": "TiSi2", "contact_structure": "C54", "contact_space_group": "Fddd", "spin": "none, so any magnetic order is left out", "terminating_element": null, "segregated_element": null, "method": "Periodic cells of alternating semiconductor and contact, each with two interfaces and its own orientation of the contact, which takes the strain. The learned potential PET-MAD chose each cell's endings and arrangement. Our DFT code then relaxed all but the semiconductor's middle in r²SCAN (PAW, 480 eV). A barrier joins r²SCAN's Fermi level to the bulk's HSE06 band edges through the electrostatic potential in that middle, with spin–orbit coupling in the valence edge. It and the interface energy are means of the cell's two interfaces. The interface energy is against the bulk semiconductor and the strained contact, whose strain energy is the learned potential's, at the chemical potentials given, which are in the middle of any range that is left free, and against the pure element for any added atoms. That with no reservoir has each cell at the potentials that favour it least, of those that the two crystals allow. A relaxation has settled once its forces are under 0.12 eV/Å and the next step promises under 0.03 eV, or once they are under 0.35 eV/Å and two steps have gained under 0.03 eV.", "check_against_measurements": {"summary": "The calculated electron barriers were compared with 84 published values, for cleanly laid metals and a few silicides on 16 semiconductors, and their difference between two semiconductors under one contact was 0.42 eV off (root mean square), or 0.38 eV without two partly finished cases. Diamond, SiC, GaN and ZnO were then set aside, as their barriers had been 0.6 to 1.2 eV off in separate checks of changing the contact, and on the other eleven it was 0.30 eV off, against 0.58 eV for predicting none, with barriers that were 0.16 eV too low on average, and nearly 0.4 eV on ZnS, ZnTe and CdTe. The difference between two contacts on one III–V crystal was worse than predicting none, and so was that between two nitrides or other such compounds on Si or Ge. On Ge, counting a later comparison, six of the seven contacts that were calculated under 0.35 eV measure 0.49 to 0.60. The ordered alloys, InAs, GaSb, AlSb, AlP, BP, BAs, BeTe, CdSe, the polar faces of CdS, compound contacts on any of these but Si and Ge, hole barriers, interface energies and the effect of changing the face are unchecked.", "properties": {"electron barrier": {"bar": "missed, with an error in a change of 0.42 eV, against a bar of 0.40 and 1.50 for predicting no change, once two partly finished cases are counted", "least_change_taken_as_resolved": "0.45 eV"}}, "failed": {"a barrier's change between two contacts on one III–V crystal": "an error in a change of 0.22 eV, against a bar of 0.40 and 0.17 for predicting no change", "a barrier's change between two nitrides or other such compounds on Si or Ge": "an error in a change of 0.36 eV, against a bar of 0.40 and 0.26 for predicting no change"}}, "notes": ["arsenic's chemical potential is against its layers as r²SCAN relaxed them, which lie much further apart than in grey arsenic", "every interface is clean and at 0 K; the search lets the outer 3 to 4 Å of each crystal mix, which for a reactive metal can take up most or all of the contact, as that may be only 11 Å thick", "the search is short and can miss the lowest arrangement, and the barriers have no image lowering or band bending", "the k-mesh is shifted to leave out the zone's centre, so states at a band's very edge aren't sampled; a negative barrier means that the Fermi level lies in the band, and its size is rough", "VASP supplied the band edges' small steps from the k-mesh to the true extrema, and the spin–orbit shift"], "caution": "Some of these results are doubtful; see the notes after them.", "electron_barrier_eV": -0.47, "hole_barrier_eV": 0.72, "hse06_band_gap_eV": 0.25, "interface_energy_J_per_m2": 1.09, "interface_energy_with_no_reservoir_J_per_m2": 1.65, "values_are": "means over the cells", "cells_without_a_result": 0, "barrier_standard_error_eV": 0.08, "barrier_standard_error_is": "from the 0.14 eV by which such a contact's cells usually scatter", "chemical_potentials_against_the_elements_eV": {"In": -0.39, "As": -0.39, "Ti": -0.79, "Si": -0.4}, "cells": [{"contact_face": "(113)", "contact_strains_percent": [3.6, 0.6], "area_angstrom2": 74.6, "formula": "As38In32Si40Ti25", "electron_barrier_eV": -0.42, "hole_barrier_eV": 0.67, "interface_energy_J_per_m2": 1.08, "k_mesh": [4, 4, 1], "largest_force_eV_per_angstrom": 0.108, "relaxation_settled": true, "thickest_mixed_layer_angstrom": 0.8, "contact_atoms": 65, "contact_atoms_over_3.6_angstrom_from_the_semiconductors": 38, "structure_from_the_learned_potential": {"lattice_angstrom": [[-8.638, 0.0, 0.0], [-4.319, -8.638, 0.0], [-2.503, 2.273, 38.83]], "species": ["Ti", "Ti", "Ti", "Ti", "Si", "Si", "Si", "Si", "Si", "Si", "Si", "Si", "Ti", "Ti", "Ti", "Ti", "As", "As", "As", "As", "As", "As", "In", "In", "In", "In", "As", "As", "As", "As", "In", "In", "In", "In", "As", "As", "As", "As", "In", "In", "In", "In", "As", "As", "As", "As", "In", "In", "In", "In", "As", "As", "As", "As", "In", "In", "In", "In", "As", "As", "As", "As", "In", "In", "In", "In", "As", "As", "As", "As", "In", "In", "In", "In", "As", "As", "As", "As", "In", "In", "In", "As", "In", "Ti", "As", "As", "As", "Ti", "Ti", "Ti", "Ti", "Si", "Si", "Si", "Si", "Si", "Si", "Si", "Si", "Ti", "Ti", "Ti", "Ti", "Si", "Si", "Si", "Si", "Si", "Si", "Si", "Si", "Ti", "Ti", "Ti", "Ti", "Si", "Si", "Si", "Si", "Si", "Si", "Si", "Si", "Ti", "Ti", "Ti", "Ti", "Si", "Si", "Si", "Si", "Si", "Si", "Si", "Si"], "cartesian_positions_angstrom": [[-9.876, -5.304, -17.261], [-3.413, -1.015, -17.194], [-5.542, -3.356, -16.716], [-12.054, -7.653, -16.614], [-7.682, -6.972, -16.485], [-9.857, -2.642, -16.478], [-3.506, -4.934, -16.024], [-5.66, -0.633, -15.881], [-7.764, -4.428, -15.851], [-1.29, -0.109, -15.837], [-9.847, -6.881, -15.237], [-3.432, -2.617, -15.144], [-7.858, -1.783, -14.937], [-5.768, -6.055, -14.805], [-9.965, -4.29, -14.506], [-7.829, -8.489, -14.442], [-5.945, -3.516, -14.209], [-3.275, -6.204, -13.903], [-1.049, -0.228, -13.518], [-8.519, -6.253, -13.271], [-4.246, -1.821, -12.922], [-8.888, -2.728, -12.771], [-6.071, -6.431, -11.809], [-10.591, -6.518, -11.492], [-6.572, -2.25, -11.406], [-2.29, -2.184, -11.153], [-6.521, -0.015, -9.976], [-6.43, -4.442, -9.978], [-6.483, -8.482, -9.982], [-10.836, -4.447, -9.842], [-8.638, -8.61, -8.429], [-4.37, -8.625, -8.401], [-8.6, -4.344, -8.412], [-4.363, -4.347, -8.332], [-4.325, -6.504, -6.846], [-8.639, -6.484, -6.875], [-8.632, -2.167, -6.909], [-4.316, -2.138, -6.9], [-6.478, -2.16, -5.344], [-2.16, -2.16, -5.344], [-6.478, -6.478, -5.344], [-10.797, -6.478, -5.344], [-6.478, 0.0, -3.818], [-2.16, 0.0, -3.818], [-6.478, -4.319, -3.818], [-2.16, -4.319, -3.818], [-4.319, -4.319, -2.29], [-8.638, -4.319, -2.29], [-8.638, 0.0, -2.29], [-4.319, 0.0, -2.29], [-4.319, -2.16, -0.764], [-8.638, -2.16, -0.764], [-4.319, -6.478, -0.764], [-8.638, -6.478, -0.764], [-10.797, -6.478, 0.764], [-6.478, -6.478, 0.764], [-6.478, -2.16, 0.764], [-2.16, -2.16, 0.764], [-2.16, -4.319, 2.29], [-6.478, -4.319, 2.29], [-6.478, 0.0, 2.29], [-2.16, 0.0, 2.29], [-4.319, 0.0, 3.818], [0.0, 0.0, 3.818], [-4.319, -4.319, 3.818], [-8.638, -4.319, 3.818], [-8.638, -6.478, 5.344], [-4.319, -6.478, 5.344], [-4.319, -2.16, 5.344], [-8.638, -2.16, 5.344], [-2.149, -2.127, 6.87], [-6.492, -2.141, 6.882], [-10.827, -6.507, 6.883], [-6.457, -6.429, 6.814], [-6.335, -4.341, 8.396], [-10.736, -4.311, 8.394], [-6.231, -8.538, 8.418], [-6.866, -0.033, 8.478], [-8.693, -8.52, 9.112], [-8.502, -4.504, 9.834], [-4.181, -4.466, 10.034], [-4.393, -1.91, 10.881], [-5.118, -8.326, 10.97], [-6.549, -0.42, 11.205], [-9.657, -6.786, 11.351], [-8.133, -2.375, 11.766], [-5.796, -5.357, 12.042], [-9.912, -4.42, 12.452], [-3.571, -0.148, 12.449], [-3.456, -6.73, 12.78], [-5.688, -2.696, 12.934], [-7.942, -6.106, 13.07], [-1.573, -1.806, 13.126], [-10.115, -8.56, 13.678], [-3.518, -4.197, 13.711], [-5.643, -8.01, 13.82], [-7.868, -3.698, 13.989], [-3.684, -1.708, 14.43], [-10.089, -5.975, 14.457], [-7.942, -1.001, 14.544], [-5.72, -5.236, 14.625], [-7.924, -7.656, 15.136], [-10.081, -3.317, 15.219], [-5.797, -2.57, 15.45], [-3.614, -6.896, 15.359], [-7.919, -5.031, 16.034], [-1.454, -0.651, 15.958], [-5.805, 0.004, 16.153], [-3.614, -4.317, 16.178], [-7.977, -2.368, 16.717], [-5.792, -6.709, 16.704], [-10.126, -5.964, 16.979], [-3.639, -1.632, 16.968], [-5.807, -4.024, 17.526], [-12.29, -8.326, 17.493], [-7.98, -7.592, 17.699], [-10.142, -3.277, 17.737], [-5.847, -1.337, 18.258], [-3.679, -5.662, 18.295], [-7.987, -5.004, 18.488], [-1.498, -0.687, 18.46], [-10.163, -7.411, 19.061], [-3.679, -3.094, 19.041], [-8.0, -2.348, 19.263], [-5.849, -6.662, 19.248], [-3.691, -0.402, 19.785], [-10.182, -4.732, 19.811], [-5.859, -3.995, 20.073], [-12.348, -8.285, 20.029], [-8.052, -6.363, 20.534], [-1.559, -2.051, 20.557], [-5.882, -1.361, 20.714], [-3.749, -5.728, 20.817], [-8.046, -3.794, 21.394], [-5.892, -8.086, 21.358]]}, "structure_relaxed_in_r2scan": {"lattice_angstrom": [[-8.638, 0.0, 0.0], [-4.319, -8.638, 0.0], [-2.513, 2.281, 38.872]], "species": ["Ti", "Ti", "Ti", "Ti", "Si", "Si", "Si", "Si", "Si", "Si", "Si", "Si", "Ti", "Ti", "Ti", "Ti", "As", "As", "As", "As", "As", "As", "In", "In", "In", "In", "As", "As", "As", "As", "In", "In", "In", "In", "As", "As", "As", "As", "In", "In", "In", "In", "As", "As", "As", "As", "In", "In", "In", "In", "As", "As", "As", "As", "In", "In", "In", "In", "As", "As", "As", "As", "In", "In", "In", "In", "As", "As", "As", "As", "In", "In", "In", "In", "As", "As", "As", "As", "In", "In", "In", "As", "In", "Ti", "As", "As", "As", "Ti", "Ti", "Ti", "Ti", "Si", "Si", "Si", "Si", "Si", "Si", "Si", "Si", "Ti", "Ti", "Ti", "Ti", "Si", "Si", "Si", "Si", "Si", "Si", "Si", "Si", "Ti", "Ti", "Ti", "Ti", "Si", "Si", "Si", "Si", "Si", "Si", "Si", "Si", "Ti", "Ti", "Ti", "Ti", "Si", "Si", "Si", "Si", "Si", "Si", "Si", "Si"], "cartesian_positions_angstrom": [[-9.893, -5.301, -17.28], [-3.418, -1.02, -17.227], [-5.552, -3.363, -16.733], [-12.069, -7.65, -16.649], [-7.713, -6.988, -16.513], [-9.899, -2.65, -16.489], [-3.525, -4.932, -16.045], [-5.687, -0.647, -15.888], [-7.799, -4.44, -15.853], [-1.308, -0.088, -15.866], [-9.89, -6.874, -15.236], [-3.485, -2.633, -15.164], [-7.888, -1.78, -14.954], [-5.787, -6.083, -14.798], [-9.959, -4.257, -14.508], [-7.836, -8.488, -14.474], [-6.063, -3.562, -14.266], [-3.256, -6.197, -13.904], [-1.062, -0.28, -13.532], [-8.482, -6.249, -13.317], [-4.224, -1.805, -12.918], [-8.857, -2.694, -12.734], [-6.044, -6.407, -11.812], [-10.57, -6.524, -11.516], [-6.509, -2.23, -11.426], [-2.285, -2.17, -11.166], [-6.494, -0.011, -9.951], [-6.42, -4.42, -9.96], [-6.463, -8.468, -9.97], [-10.815, -4.436, -9.849], [-8.617, -8.602, -8.427], [-4.354, -8.626, -8.404], [-8.592, -4.339, -8.417], [-4.342, -4.347, -8.341], [-4.32, -6.501, -6.835], [-8.638, -6.475, -6.859], [-8.632, -2.165, -6.89], [-4.311, -2.137, -6.886], [-6.478, -2.16, -5.344], [-2.16, -2.16, -5.344], [-6.478, -6.478, -5.344], [-10.797, -6.478, -5.344], [-6.478, 0.0, -3.818], [-2.16, 0.0, -3.818], [-6.478, -4.319, -3.818], [-2.16, -4.319, -3.818], [-4.319, -4.319, -2.29], [-8.638, -4.319, -2.29], [-8.638, 0.0, -2.29], [-4.319, 0.0, -2.29], [-4.319, -2.16, -0.764], [-8.638, -2.16, -0.764], [-4.319, -6.478, -0.764], [-8.638, -6.478, -0.764], [-10.797, -6.478, 0.764], [-6.478, -6.478, 0.764], [-6.478, -2.16, 0.764], [-2.16, -2.16, 0.764], [-2.16, -4.319, 2.29], [-6.478, -4.319, 2.29], [-6.478, 0.0, 2.29], [-2.16, 0.0, 2.29], [-4.319, 0.0, 3.818], [0.0, 0.0, 3.818], [-4.319, -4.319, 3.818], [-8.638, -4.319, 3.818], [-8.638, -6.478, 5.344], [-4.319, -6.478, 5.344], [-4.319, -2.16, 5.344], [-8.638, -2.16, 5.344], [-2.154, -2.14, 6.881], [-6.485, -2.156, 6.907], [-10.824, -6.519, 6.898], [-6.46, -6.434, 6.833], [-6.303, -4.352, 8.407], [-10.701, -4.323, 8.371], [-6.242, -8.555, 8.406], [-6.892, -0.04, 8.472], [-8.701, -8.517, 9.161], [-8.473, -4.5, 9.872], [-4.112, -4.514, 10.073], [-4.384, -1.95, 10.884], [-5.103, -8.268, 10.964], [-6.54, -0.416, 11.262], [-9.698, -6.772, 11.307], [-8.18, -2.325, 11.771], [-5.893, -5.238, 12.062], [-9.89, -4.432, 12.452], [-3.568, -0.171, 12.432], [-3.449, -6.721, 12.759], [-5.736, -2.668, 12.945], [-7.971, -6.129, 13.042], [-1.523, -1.765, 13.148], [-10.1, -8.544, 13.678], [-3.496, -4.221, 13.72], [-5.633, -7.991, 13.798], [-7.881, -3.674, 13.99], [-3.686, -1.703, 14.42], [-10.06, -5.972, 14.45], [-7.944, -0.986, 14.537], [-5.719, -5.242, 14.626], [-7.914, -7.652, 15.129], [-10.079, -3.328, 15.225], [-5.786, -2.6, 15.455], [-3.59, -6.902, 15.362], [-7.912, -5.029, 16.028], [-1.45, -0.637, 15.96], [-5.795, 0.011, 16.152], [-3.619, -4.327, 16.196], [-7.972, -2.359, 16.719], [-5.777, -6.703, 16.718], [-10.138, -5.962, 16.976], [-3.64, -1.64, 16.954], [-5.82, -4.035, 17.54], [-12.295, -8.343, 17.502], [-7.991, -7.6, 17.708], [-10.146, -3.286, 17.747], [-5.844, -1.351, 18.264], [-3.679, -5.672, 18.31], [-8.007, -4.994, 18.498], [-1.51, -0.69, 18.468], [-10.171, -7.415, 19.067], [-3.676, -3.078, 19.058], [-8.007, -2.329, 19.267], [-5.862, -6.653, 19.262], [-3.693, -0.396, 19.806], [-10.19, -4.729, 19.841], [-5.877, -4.0, 20.085], [-12.369, -8.284, 20.04], [-8.065, -6.36, 20.549], [-1.566, -2.027, 20.586], [-5.899, -1.36, 20.735], [-3.757, -5.739, 20.832], [-8.072, -3.794, 21.416], [-5.923, -8.071, 21.384]]}}, {"contact_face": "(100)", "contact_strains_percent": [5.0, 1.4], "area_angstrom2": 37.3, "formula": "As17In14Si21Ti13", "electron_barrier_eV": -0.51, "hole_barrier_eV": 0.76, "interface_energy_J_per_m2": 1.07, "rough_electron_barriers_at_the_semiconductors_upper_and_lower_faces_from_the_field_in_its_middle_eV": [-0.42, -0.6], "k_mesh": [4, 4, 1], "largest_force_eV_per_angstrom": 0.055, "relaxation_settled": true, "thickest_mixed_layer_angstrom": 0.8, "contact_atoms": 34, "contact_atoms_over_3.6_angstrom_from_the_semiconductors": 19, "structure_from_the_learned_potential": {"lattice_angstrom": [[4.319, 4.319, 0.0], [-4.319, 4.319, 0.0], [-1.248, -1.859, 36.828]], "species": ["Si", "Si", "Ti", "Si", "Si", "Ti", "Si", "Ti", "As", "Ti", "As", "As", "In", "In", "As", "As", "In", "In", "As", "As", "In", "In", "As", "As", "In", "In", "As", "As", "In", "In", "As", "As", "In", "In", "As", "As", "In", "In", "As", "As", "Ti", "Ti", "Si", "Si", "Ti", "Si", "Si", "Ti", "Si", "Si", "Si", "Ti", "Si", "Ti", "Si", "Si", "Si", "Ti", "Si", "Ti", "Si", "Si", "Si", "Ti", "Si"], "cartesian_positions_angstrom": [[-0.959, 6.165, -14.6], [0.7, 1.789, -14.571], [2.107, 6.139, -14.463], [-1.526, 4.093, -13.414], [1.314, 3.91, -13.415], [-0.088, 8.288, -13.377], [0.369, 5.978, -12.442], [-2.252, 6.174, -12.07], [-0.706, 1.59, -11.927], [-0.17, 3.898, -11.144], [2.301, 4.083, -10.387], [-2.223, 4.529, -10.002], [4.248, 4.297, -8.474], [0.025, 4.359, -8.33], [-0.016, 2.134, -6.911], [0.016, 6.522, -6.875], [-2.16, 2.16, -5.344], [2.16, 2.16, -5.344], [-2.16, 4.319, -3.818], [2.16, 4.319, -3.818], [4.319, 4.319, -2.29], [0.0, 4.319, -2.29], [0.0, 2.16, -0.764], [0.0, 6.478, -0.764], [-2.16, 2.16, 0.764], [2.16, 2.16, 0.764], [-2.16, 4.319, 2.29], [2.16, 4.319, 2.29], [4.319, 4.319, 3.818], [0.0, 4.319, 3.818], [0.0, 2.16, 5.344], [0.0, 6.478, 5.344], [2.156, 6.464, 6.842], [-2.154, 6.49, 6.877], [2.145, 4.348, 8.427], [-2.174, 4.288, 8.411], [-0.021, 4.315, 9.952], [0.009, 0.158, 9.962], [0.314, 6.559, 11.559], [1.442, 2.078, 11.605], [-1.365, 2.175, 11.724], [0.749, 4.269, 12.817], [3.451, 4.406, 12.94], [-1.974, 4.253, 12.959], [-1.286, 6.465, 13.939], [0.003, 2.14, 14.054], [1.631, 6.411, 14.088], [-3.531, 4.275, 15.187], [-0.538, 4.302, 15.225], [2.139, 4.238, 15.238], [-0.001, 6.444, 16.389], [-1.351, 2.112, 16.409], [1.607, 2.089, 16.384], [0.802, 4.266, 17.566], [3.767, 4.27, 17.564], [-2.162, 4.268, 17.563], [-0.002, 2.109, 18.746], [-1.353, 6.425, 18.742], [1.605, 6.43, 18.744], [-3.515, 4.274, 19.916], [-0.553, 4.258, 19.938], [2.162, 4.28, 19.916], [-0.001, 6.402, 21.083], [-1.354, 2.104, 21.106], [1.622, 2.148, 21.092]]}, "structure_relaxed_in_r2scan": {"lattice_angstrom": [[4.319, 4.319, 0.0], [-4.319, 4.319, 0.0], [-1.239, -1.832, 36.761]], "species": ["Si", "Si", "Ti", "Si", "Si", "Ti", "Si", "Ti", "As", "Ti", "As", "As", "In", "In", "As", "As", "In", "In", "As", "As", "In", "In", "As", "As", "In", "In", "As", "As", "In", "In", "As", "As", "In", "In", "As", "As", "In", "In", "As", "As", "Ti", "Ti", "Si", "Si", "Ti", "Si", "Si", "Ti", "Si", "Si", "Si", "Ti", "Si", "Ti", "Si", "Si", "Si", "Ti", "Si", "Ti", "Si", "Si", "Si", "Ti", "Si"], "cartesian_positions_angstrom": [[-0.873, 6.145, -14.58], [0.728, 1.742, -14.574], [2.138, 6.116, -14.396], [-1.443, 4.097, -13.429], [1.295, 3.861, -13.381], [-0.084, 8.253, -13.318], [0.43, 5.963, -12.398], [-2.166, 6.166, -12.02], [-0.662, 1.564, -11.881], [-0.203, 3.898, -11.111], [2.366, 4.136, -10.456], [-2.246, 4.591, -9.951], [4.217, 4.31, -8.474], [0.046, 4.363, -8.35], [-0.017, 2.148, -6.887], [0.007, 6.515, -6.867], [-2.16, 2.16, -5.344], [2.16, 2.16, -5.344], [-2.16, 4.319, -3.818], [2.16, 4.319, -3.818], [4.319, 4.319, -2.29], [0.0, 4.319, -2.29], [0.0, 2.16, -0.764], [0.0, 6.478, -0.764], [-2.16, 2.16, 0.764], [2.16, 2.16, 0.764], [-2.16, 4.319, 2.29], [2.16, 4.319, 2.29], [4.319, 4.319, 3.818], [0.0, 4.319, 3.818], [0.0, 2.16, 5.344], [0.0, 6.478, 5.344], [2.146, 6.461, 6.864], [-2.152, 6.46, 6.88], [2.09, 4.315, 8.387], [-2.236, 4.284, 8.43], [-0.056, 4.277, 9.944], [-0.07, 0.215, 9.992], [0.304, 6.549, 11.518], [1.472, 2.178, 11.632], [-1.4, 2.174, 11.696], [0.781, 4.339, 12.804], [3.464, 4.422, 12.959], [-1.937, 4.255, 12.958], [-1.21, 6.463, 13.946], [0.074, 2.165, 14.016], [1.679, 6.421, 14.108], [-3.505, 4.283, 15.14], [-0.51, 4.312, 15.229], [2.214, 4.242, 15.238], [0.084, 6.451, 16.396], [-1.296, 2.108, 16.383], [1.594, 2.082, 16.385], [0.841, 4.267, 17.544], [3.743, 4.268, 17.558], [-2.059, 4.268, 17.544], [0.08, 2.106, 18.72], [-1.307, 6.427, 18.726], [1.607, 6.425, 18.722], [-3.465, 4.268, 19.895], [-0.567, 4.263, 19.9], [2.259, 4.278, 19.895], [0.091, 6.391, 21.058], [-1.323, 2.1, 21.086], [1.607, 2.148, 21.053]]}}, {"contact_face": "(131)", "contact_strains_percent": [4.5, -2.4], "area_angstrom2": 74.6, "formula": "As32In28Si46Ti25", "electron_barrier_eV": -0.47, "hole_barrier_eV": 0.72, "interface_energy_J_per_m2": 1.12, "k_mesh": [4, 4, 1], "largest_force_eV_per_angstrom": 0.087, "relaxation_settled": true, "thickest_mixed_layer_angstrom": 1.6, "contact_atoms": 71, "contact_atoms_over_3.6_angstrom_from_the_semiconductors": 42, "structure_from_the_learned_potential": {"lattice_angstrom": [[-8.638, 0.0, 0.0], [-4.319, -8.638, 0.0], [3.997, 3.174, 36.363]], "species": ["Si", "Si", "Si", "Ti", "Ti", "Si", "Si", "Si", "Si", "Ti", "Ti", "Si", "Si", "Si", "Si", "Si", "Ti", "Ti", "Si", "Si", "Ti", "Si", "Ti", "As", "As", "As", "As", "In", "In", "In", "In", "As", "As", "As", "As", "In", "In", "In", "In", "As", "As", "As", "As", "In", "In", "In", "In", "As", "As", "As", "As", "In", "In", "In", "In", "As", "As", "As", "As", "In", "In", "In", "In", "As", "As", "As", "As", "In", "In", "In", "In", "As", "As", "As", "As", "In", "In", "In", "In", "As", "Ti", "As", "As", "As", "Si", "Ti", "Ti", "Si", "Si", "Ti", "Si", "Ti", "Si", "Si", "Si", "Ti", "Ti", "Si", "Si", "Si", "Si", "Si", "Ti", "Ti", "Si", "Si", "Si", "Si", "Si", "Ti", "Ti", "Si", "Si", "Si", "Si", "Ti", "Ti", "Si", "Si", "Si", "Si", "Ti", "Ti", "Si", "Si", "Si", "Si", "Ti", "Ti", "Si", "Si"], "cartesian_positions_angstrom": [[-1.505, -2.33, -14.533], [-3.629, -6.652, -14.522], [-7.274, -2.311, -14.53], [-4.386, -2.31, -14.477], [-6.546, -6.642, -14.448], [-9.402, -6.651, -14.443], [-7.968, -4.625, -13.985], [-5.831, -0.322, -13.862], [-5.023, -4.683, -13.846], [-8.695, -0.344, -13.82], [-10.823, -4.652, -13.789], [-2.877, -0.374, -13.78], [-6.019, -2.883, -12.43], [-8.125, -7.227, -12.359], [-4.994, -7.166, -12.3], [-2.899, -2.83, -12.277], [-8.691, -2.973, -12.252], [-10.792, -7.185, -12.172], [-3.716, -5.221, -11.743], [-1.497, -0.957, -11.675], [-6.498, -5.288, -11.664], [-7.246, -1.0, -11.627], [-4.41, -0.964, -11.567], [-9.194, -5.226, -11.199], [-4.815, -3.615, -10.348], [-6.533, -7.942, -10.101], [-10.841, -8.283, -9.862], [-9.397, -4.446, -8.487], [-4.43, -8.674, -8.348], [-4.282, -0.08, -8.378], [-3.56, -4.33, -8.114], [-4.338, -6.503, -6.86], [-8.631, -6.49, -6.95], [-8.65, -2.282, -6.989], [-4.309, -2.169, -6.82], [-6.478, -2.16, -5.344], [-2.16, -2.16, -5.344], [-6.478, -6.478, -5.344], [-10.797, -6.478, -5.344], [-6.478, 0.0, -3.818], [-2.16, 0.0, -3.818], [-6.478, -4.319, -3.818], [-2.16, -4.319, -3.818], [-4.319, -4.319, -2.29], [-8.638, -4.319, -2.29], [-8.638, 0.0, -2.29], [-4.319, 0.0, -2.29], [-4.319, -2.16, -0.764], [-8.638, -2.16, -0.764], [-4.319, -6.478, -0.764], [-8.638, -6.478, -0.764], [-10.797, -6.478, 0.764], [-6.478, -6.478, 0.764], [-6.478, -2.16, 0.764], [-2.16, -2.16, 0.764], [-2.16, -4.319, 2.29], [-6.478, -4.319, 2.29], [-6.478, 0.0, 2.29], [-2.16, 0.0, 2.29], [-4.319, 0.0, 3.818], [0.0, 0.0, 3.818], [-4.319, -4.319, 3.818], [-8.638, -4.319, 3.818], [-8.638, -6.478, 5.344], [-4.319, -6.478, 5.344], [-4.319, -2.16, 5.344], [-8.638, -2.16, 5.344], [-2.182, -2.118, 6.921], [-6.456, -2.252, 6.824], [-10.788, -6.477, 6.835], [-6.494, -6.508, 6.85], [-6.352, -0.064, 8.308], [-6.572, -4.362, 8.433], [-10.62, -4.336, 8.425], [-6.901, -8.54, 8.515], [-0.11, -0.276, 9.199], [-4.264, -4.57, 9.617], [-8.592, -4.759, 10.24], [-9.515, -7.895, 10.604], [-4.082, -6.916, 10.987], [-6.664, -7.281, 11.029], [-9.352, -2.092, 11.088], [-4.361, -2.703, 11.592], [-10.461, -5.292, 12.608], [-7.319, -5.396, 12.685], [-2.552, -1.073, 12.771], [-4.63, -5.297, 12.863], [-8.33, -0.95, 12.88], [-5.37, -0.959, 12.973], [-11.23, -7.579, 13.258], [-8.18, -7.659, 13.262], [-8.968, -3.4, 13.381], [-5.418, -7.683, 13.404], [-6.18, -3.389, 13.419], [-3.056, -3.391, 13.637], [-9.006, -5.923, 14.915], [-6.842, -1.625, 15.01], [-4.017, -1.589, 15.033], [-6.171, -5.95, 15.028], [-1.071, -1.631, 15.058], [-3.227, -5.978, 15.115], [-12.614, -8.269, 15.608], [-4.684, -3.971, 15.624], [-6.854, -8.286, 15.648], [-10.387, -3.964, 15.708], [-9.732, -8.235, 15.625], [-7.554, -3.968, 15.696], [-10.461, -6.543, 17.311], [-8.29, -2.238, 17.318], [-2.533, -2.221, 17.342], [-4.683, -6.55, 17.33], [-7.562, -6.569, 17.342], [-5.398, -2.254, 17.346], [-6.146, -4.562, 17.89], [-4.004, -0.233, 17.878], [-6.846, -0.252, 17.899], [-8.995, -4.58, 17.933], [-3.239, -4.567, 17.948], [-1.062, -0.252, 17.934], [-6.139, -7.178, 19.572], [-3.994, -2.862, 19.591], [-6.85, -2.855, 19.625], [-9.025, -7.16, 19.604], [-11.873, -7.189, 19.637], [-9.709, -2.871, 19.648], [-10.472, -5.173, 20.195], [-8.301, -0.856, 20.179], [-2.533, -0.882, 20.166], [-4.696, -5.204, 20.205], [-7.549, -5.203, 20.215], [-5.408, -0.872, 20.188]]}, "structure_relaxed_in_r2scan": {"lattice_angstrom": [[-8.638, 0.0, 0.0], [-4.319, -8.638, 0.0], [4.021, 3.168, 36.357]], "species": ["Si", "Si", "Si", "Ti", "Ti", "Si", "Si", "Si", "Si", "Ti", "Ti", "Si", "Si", "Si", "Si", "Si", "Ti", "Ti", "Si", "Si", "Ti", "Si", "Ti", "As", "As", "As", "As", "In", "In", "In", "In", "As", "As", "As", "As", "In", "In", "In", "In", "As", "As", "As", "As", "In", "In", "In", "In", "As", "As", "As", "As", "In", "In", "In", "In", "As", "As", "As", "As", "In", "In", "In", "In", "As", "As", "As", "As", "In", "In", "In", "In", "As", "As", "As", "As", "In", "In", "In", "In", "As", "Ti", "As", "As", "As", "Si", "Ti", "Ti", "Si", "Si", "Ti", "Si", "Ti", "Si", "Si", "Si", "Ti", "Ti", "Si", "Si", "Si", "Si", "Si", "Ti", "Ti", "Si", "Si", "Si", "Si", "Si", "Ti", "Ti", "Si", "Si", "Si", "Si", "Ti", "Ti", "Si", "Si", "Si", "Si", "Ti", "Ti", "Si", "Si", "Si", "Si", "Ti", "Ti", "Si", "Si"], "cartesian_positions_angstrom": [[-1.533, -2.307, -14.506], [-3.644, -6.631, -14.506], [-7.261, -2.295, -14.507], [-4.381, -2.29, -14.449], [-6.547, -6.625, -14.405], [-9.395, -6.636, -14.407], [-7.99, -4.598, -13.986], [-5.833, -0.303, -13.856], [-5.013, -4.674, -13.823], [-8.683, -0.325, -13.801], [-10.832, -4.625, -13.811], [-2.871, -0.358, -13.759], [-6.013, -2.865, -12.409], [-8.133, -7.206, -12.323], [-4.959, -7.152, -12.252], [-2.856, -2.83, -12.219], [-8.686, -2.961, -12.216], [-10.808, -7.18, -12.169], [-3.681, -5.178, -11.705], [-1.468, -0.943, -11.666], [-6.495, -5.273, -11.683], [-7.223, -0.992, -11.629], [-4.418, -0.962, -11.575], [-9.16, -5.219, -11.191], [-4.878, -3.59, -10.339], [-6.538, -7.936, -10.107], [-10.866, -8.281, -9.831], [-9.356, -4.471, -8.504], [-4.436, -8.689, -8.366], [-4.301, -0.103, -8.417], [-3.519, -4.358, -8.147], [-4.339, -6.512, -6.85], [-8.633, -6.527, -6.923], [-8.65, -2.29, -6.97], [-4.306, -2.191, -6.827], [-6.478, -2.16, -5.344], [-2.16, -2.16, -5.344], [-6.478, -6.478, -5.344], [-10.797, -6.478, -5.344], [-6.478, 0.0, -3.818], [-2.16, 0.0, -3.818], [-6.478, -4.319, -3.818], [-2.16, -4.319, -3.818], [-4.319, -4.319, -2.29], [-8.638, -4.319, -2.29], [-8.638, 0.0, -2.29], [-4.319, 0.0, -2.29], [-4.319, -2.16, -0.764], [-8.638, -2.16, -0.764], [-4.319, -6.478, -0.764], [-8.638, -6.478, -0.764], [-10.797, -6.478, 0.764], [-6.478, -6.478, 0.764], [-6.478, -2.16, 0.764], [-2.16, -2.16, 0.764], [-2.16, -4.319, 2.29], [-6.478, -4.319, 2.29], [-6.478, 0.0, 2.29], [-2.16, 0.0, 2.29], [-4.319, 0.0, 3.818], [0.0, 0.0, 3.818], [-4.319, -4.319, 3.818], [-8.638, -4.319, 3.818], [-8.638, -6.478, 5.344], [-4.319, -6.478, 5.344], [-4.319, -2.16, 5.344], [-8.638, -2.16, 5.344], [-2.181, -2.118, 6.937], [-6.458, -2.259, 6.853], [-10.789, -6.478, 6.857], [-6.497, -6.521, 6.878], [-6.36, -0.06, 8.317], [-6.576, -4.378, 8.446], [-10.594, -4.336, 8.425], [-6.95, -8.557, 8.515], [-0.135, -0.284, 9.214], [-4.252, -4.611, 9.62], [-8.601, -4.791, 10.294], [-9.546, -7.802, 10.63], [-4.053, -6.93, 10.998], [-6.643, -7.225, 11.032], [-9.351, -2.086, 11.077], [-4.348, -2.694, 11.585], [-10.476, -5.292, 12.61], [-7.301, -5.381, 12.674], [-2.545, -1.074, 12.796], [-4.628, -5.295, 12.868], [-8.351, -0.963, 12.891], [-5.392, -0.98, 12.953], [-11.211, -7.592, 13.27], [-8.189, -7.67, 13.234], [-8.96, -3.409, 13.386], [-5.437, -7.682, 13.397], [-6.19, -3.38, 13.424], [-3.064, -3.404, 13.619], [-9.013, -5.935, 14.915], [-6.85, -1.629, 15.018], [-4.004, -1.604, 15.038], [-6.162, -5.958, 15.045], [-1.053, -1.639, 15.065], [-3.22, -5.99, 15.126], [-12.617, -8.276, 15.628], [-4.668, -3.984, 15.635], [-6.837, -8.288, 15.64], [-10.389, -3.97, 15.712], [-9.716, -8.25, 15.647], [-7.547, -3.979, 15.698], [-10.451, -6.55, 17.328], [-8.284, -2.246, 17.331], [-2.517, -2.233, 17.346], [-4.673, -6.555, 17.341], [-7.556, -6.576, 17.351], [-5.394, -2.261, 17.346], [-6.143, -4.563, 17.896], [-3.996, -0.238, 17.881], [-6.835, -0.256, 17.903], [-8.989, -4.576, 17.934], [-3.225, -4.569, 17.959], [-1.061, -0.249, 17.938], [-6.137, -7.169, 19.58], [-3.983, -2.858, 19.607], [-6.846, -2.851, 19.628], [-9.005, -7.156, 19.616], [-11.855, -7.18, 19.636], [-9.692, -2.859, 19.652], [-10.456, -5.16, 20.199], [-8.29, -0.837, 20.168], [-2.53, -0.87, 20.181], [-4.682, -5.192, 20.21], [-7.547, -5.185, 20.215], [-5.403, -0.861, 20.194]]}}], "notes_on_the_results": {"notes": ["in cells 1, 2 and 3 the two interfaces together are rich in the semiconductor's anions, as the search could choose among a face's endings and add atoms; a real contact with fewer to draw on could have another barrier", "at electron barriers under 0.11 eV the Fermi level is inside r²SCAN's own conduction band, whose electrons may hold the barrier up", "in 1 of its 3 cells the two crystals have mixed, so the interface isn't abrupt: the barrier there is that of the mixed layer found, and not of the contact's own crystal and face, and the interface energy includes the heat of that reaction, as far as this thin cell and short search let it go", "the search could add or remove atoms at the chemical potentials given, as if from a reservoir, and the interface energy includes what that gained; had the two crystals been their only source, with pure elements left over, the same cells would give 1.65 J/m², or less if those elements reacted in turn"]}, "run_times": ["structure search with the learned potential PET-MAD, 3 runs (65 to 135 atoms): 477 to 794 s each on 16 vCPUs (AMD EPYC, Intel Xeon).", "r²SCAN relaxation in our DFT code, 3 runs (65 to 135 atoms): 49 to 117 s each on 16 vCPUs (AMD EPYC).", "r²SCAN single point in our DFT code (135 atoms): 610 s on 16 vCPUs (AMD EPYC).", "r²SCAN single point in our DFT code, 2 runs (65 to 131 atoms): 37 to 173 s each on 16 vCPUs (AMD EPYC)."]}